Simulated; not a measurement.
{"formula": "Na2PdIn2O6", "space_group": "C2/m", "property": "electric field gradients and quadrupole couplings", "method": {"name": "r²SCAN", "program": "dft", "known_error": "In our tests on 74 crystals, 83 quadrupole couplings of various elements lay typically 10% from the measured ones, and within 25% four times in five, though small ones can be far off."}, "notes": ["The gradients are for atoms at rest. Vzz is the tensor's principal value of largest size. A coupling is the size of eQVzz/h, for the isotope's tabulated quadrupole moment Q (Stone, IAEA, INDC(NDS)-0833, 2021). A site's number counts its element's sites in the structure's order.", "Spin–orbit coupling is left out, which can move the gradients at and beside In. In our tests it moved some heavy elements' by next to nothing, and Bi's in Bi₂Se₃ by over half.", "The remaining notes are on the crystal's structure and ground state.", "The gap of an oxide of Zn, Cd, In or tetravalent Sn in r²SCAN is often half the real one."], "values": {"sites": {"Na": {"Vzz_1e21_V_per_m2": -1.16, "asymmetry": 0.32, "isotope": "23Na", "quadrupole_coupling_size_MHz": 2.91, "highest_NQR_line_MHz": 1.48}, "Pd": {"Vzz_1e21_V_per_m2": null}, "In": {"Vzz_1e21_V_per_m2": 8.4, "asymmetry": 0.14, "Vzz_axis": "at 65° to its shortest bond (to O)", "isotope": "115In", "quadrupole_coupling_size_MHz": 157, "highest_NQR_line_MHz": 26.1}, "O1": {"Vzz_1e21_V_per_m2": 8.4, "asymmetry": 0.25, "isotope": "17O", "quadrupole_coupling_size_MHz": 5.2, "highest_NQR_line_MHz": 1.54}, "O2": {"Vzz_1e21_V_per_m2": 9.46, "asymmetry": 0.41, "isotope": "17O", "quadrupole_coupling_size_MHz": 5.86, "highest_NQR_line_MHz": 1.7}}}, "structure": {"cell": {"a": 5.533, "b": 9.465, "c": 5.74, "beta": 107.21}, "sites": [["Na", "4g", 0, 0.1599, 0], ["Pd", "2c", 0, 0, 0.5], ["In", "4h", 0, 0.336, 0.5], ["O", "4i", 0.2448, 0, 0.3012], ["O", "8j", 0.214, 0.1587, 0.6989]], "relaxed_in": "r²SCAN", "starting_structure": "a calculated one from the Alexandria database"}, "ground_state": {"method": "r²SCAN", "program": "dft", "energy_above_hull_meV_per_atom": 31, "magnetic_order": "none"}, "notes_on_the_results": {"notes": ["In 10²¹ V/m², Vzz comes out as −2.74 (asymmetry 0.61) at Pd. That isn't given as a value, since it's what is left of large parts that cancel, on which our codes have disagreed.", "By Löwdin's projections, In's p orbital along the axis of Vzz holds 0.39 electrons, and the two across it 0.41 each on average. These counts move charge from anions to cations, so they compare only between sites with like neighbours, and to about 0.03 electron. In our tests an imbalance of under 0.2 electron followed the gradient poorly."]}, "run_times": {"this_property": ["r²SCAN single point with electric field gradients (11 atoms, 256 k-points): 18 s on 4 vCPUs (Intel Xeon).", "r²SCAN single point (11 atoms, 256 k-points): 24 s on 4 vCPUs (Intel Xeon).", "Together these used 2.8 vCPU-minutes."]}}